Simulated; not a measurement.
{"formula": "CaCo2In5", "space_group": "Immm", "property": "magnetocrystalline anisotropy and orbital moments", "method": {"name": "r²SCAN with spin–orbit coupling, by second variation with a local stand-in for r²SCAN's exchange–correlation kernel in the spins' response", "program": "dft", "known_error": "On 20 ferromagnetic metals in our tests, given their measured structures and orders, it had the measured easy direction for 15 and the anisotropy constant within a factor of two for 10, but another order can reverse its sign."}, "notes": ["Orbital moments are means over a site's atoms, within atomic spheres, in second variation, and positive where parallel to the atom's spin.", "The finest k-mesh has 1,080 points, with 191 empty bands and a smearing of 0.1 eV.", "The anisotropy is for 0 K, and includes the dipolar energy. We haven't tested the orbital moments against measurements.", "The remaining notes are on the crystal's structure and ground state.", "r²SCAN puts the magnetic metals Cr, Fe and Co too low in energy beside many of their compounds, so one that has been made can seem unstable, most of all where that element is among its competing phases.", "r²SCAN can give a metal moments that are too large, or that the real one lacks, and can choose the wrong order."], "caution": "Some of these results are doubtful; see the notes after them.", "structure": {"cell": {"a": 4.24, "b": 7.534, "c": 10.939}, "sites": [["Ca", "2a", 0, 0, 0], ["Co", "4j", 0.5, 0, 0.2707], ["In", "2d", 0.5, 0, 0.5], ["In", "8l", 0, 0.2042, 0.3463]], "relaxed_in": "r²SCAN", "starting_structure": "a guess, made by putting other elements into a known structure and scaling its cell"}, "values": {"anisotropy_constant_MJ_per_m3": 0.62, "anisotropy_energy_meV_per_magnetic_atom": 0.34, "easy_axis": "[0 1 −0.43]", "hard_axis": "[0 0.91 1]", "direction_is_clear_of_the_k_point_error": true, "orbital_moments_μB": {"spins along [0 1 −0.43]": {"Co": 0.12}, "spins along a": {"Co": 0.1}}}, "ground_state": {"method": "r²SCAN", "program": "dft", "energy_above_hull_meV_per_atom": 178, "magnetic_order": "antiferromagnetic"}, "notes_on_the_results": {"notes": ["In the calculated order, spins are parallel out to 4.24 Å, and opposed in half of the Co–Co pairs at 4.35 Å and in all at 5.02 Å. The real crystal's pattern can be another.", "Spin–orbit coupling is added to the collinear state by second variation. In r²SCAN the spin moments within atomic spheres are Co ±1.09 μB.", "The easiest direction is [0 1 −0.43]. Spins along a cost 0.341 meV per magnetic atom more, and along [0 0.91 1], the hardest, 0.501. The barrier between the first two is K = 0.62 MJ/m³, to within about 0.03 from the k-points and their smearing. The order has less symmetry than the crystal, and this is for the domain whose spins are reversed by the shortest step along [1 1 −1] and kept by that along [111].", "In meV per magnetic atom, the energy along a less that along [0 1 −0.43] is made of +0.345 from spin–orbit coupling in second variation and −0.004 from the dipolar fields of every atom's moment (without a sample's shape). Half the change in each element's spin–orbit energy is Ca +0.002, Co +0.307, In +0.027. That splits what two elements cause together equally between them, and would add up to the first part if second order were exact.", "The DFT code's own check of how the spins respond is poor here, so second variation may be far off a self-consistent result."]}, "run_times": {"this_property": ["r²SCAN single point with force-theorem magnetic anisotropy, 2 runs (16 atoms, 135 k-points, spin-polarised): 2.0 min and 6.6 min (1,080-point k-mesh for the non-self-consistent bands) on 16 vCPUs (Intel Xeon).", "pymatgen, Ewald sums of magnetic dipoles: 2 s on 4 vCPUs (AMD EPYC).", "Together these used 2.3 vCPU-hours."]}}